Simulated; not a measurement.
{"film": "borosilicate glass with four B to 15 Si", "guest": "Mg", "method": "Plane-wave PAW DFT in our DFT code, at Γ, in fixed periodic cells with one added atom of the guest. Many starts were proposed by a learned potential, and r²SCAN found every structure here, with a cutoff of 330 eV, coarse grids and a held total spin. Energies are single points at those structures, with a free spin and the program's search for lower electronic states, in r²SCAN, r²SCAN+rVV10 and PBEsol at 570 eV, and in HSE06 and DD-PBE0 at 510 eV. (The cutoffs are smooth, and the program's warnings quote their upper ends, 10% higher.) Another method may prefer another site, spin or path than r²SCAN's. DD-PBE0 is PBE0 with 1/ε∞ of exact exchange, here 0.47. A full shell with a wide gap was tested for a magnetic state only in r²SCAN. There is no spin–orbit coupling, and no thermal or zero-point term. A cell's highest filled and lowest empty Kohn–Sham levels are given where they lie at the guest, shifted for its images, which can put them outside the gap.", "cells": "The film is modelled by 5 periodic cells, with no surface, which were chosen from 12 for a low energy and a wide gap. Each was built from chosen groups, with no dangling bond, by Wooten, Winer and Weaire's bond switching on our own rough springs, at a chosen 2.12 g/cm³, so its chemistry is assumed, and a deposited film has more defects. The learned potential PET-MAD-S 1.6 then relaxed each, with or without a brief anneal, and kept whichever of 40 or more local disturbances lowered it, and r²SCAN+rVV10 relaxed it to zero stress. This record uses 2 of them.", "check_against_measurements": "We found no measured energy of solution or charge level to check these against. Ten ions' bonds in silica, two silicate glasses and As₂Se₃ were a mean of 3.7% from those in X-ray absorption, and mostly too long, which missed our mark of 3%. The measured ions have compensating charges nearby, which these lack, and six are in a glass of another composition.", "known_errors": "Cells scatter by a median 0.14 eV, and in 10 trials another seed's first search moved the stablest energy by a mean of 0.15 eV (each about 6% of a typical one), and at worst by 0.65 eV. In cells four times as large, 9 energies at charge +1 moved by a mean of 0.02 eV (about 1%), 16 at +2 by 0.10 eV (2%), and 10 at higher charges by 0.25 eV (5%), and at worst by 0.53 eV. About a tenth of charged sites have a potential that is centred away from the guest, and can be further off. VASP's r²SCAN, at the same structures, differed from 21 energies of solution by a mean of 0.04 eV (1.5%). A search twice as hard found a site over 0.1 eV lower for 16 of 81 charges, and ended that much higher for 3. Real films have rarer and deeper sites, and other defects, than a few small cells do, and their density may differ.", "film_alone": {"atoms_in_a_cell": {"Si": 30, "B": 8, "O": 72}, "density_g_per_cm3": 2.11, "r²SCAN_permittivity_at_Γ_as_a_median_of_three_cells": {"static": 3.62, "optical": 2.11}, "gap_at_Γ_eV": {"r²SCAN": 6.36, "r²SCAN+rVV10": 6.22, "PBEsol": 5.68, "HSE06": 7.48, "DD-PBE0": 10.54}}, "definitions": "An energy of solution is that of moving one atom from its own crystal (hcp Mg, relaxed in each semilocal method on a dense mesh), or from the vacuum, to the lowest site found in a cell. Any electrons go to or from the middle of that method's gap. A real contact sets another Fermi level, and each eV higher adds the charge × 1 eV, so a negative energy needn't mean that the metal dissolves. A charge is the whole cell's, and needn't be the guest's oxidation state. Its images are corrected by Kumagai and Oba's scheme. Charges from 0 to +2 were tried. A learned potential relaxed over 100 starts in a cell, in its voids and its bonds, and at each charge r²SCAN relaxed the lowest few and some others. The guest replaces no atom, so a slow reaction with the film could end lower. A charge has values only if r²SCAN leaves no loose electron, hole or spin in the film in at least half of the cells, though the film's own bonds may take up or give a pair of electrons. A level under 0 or over the gap lies in a band. Two of the film's atoms count as bonded up to 0.33 Å over their covalent radii's sum, unless both are Si, Ge, B or P and they share two or more N, O or C neighbours. A bond is listed as broken or made only if their distance also changes by over 0.5 Å, and a metal's contacts with metals, Si or Ge aren't listed.", "stablest_charge_at_mid-gap": {"r²SCAN": "+2", "r²SCAN+rVV10": "+2", "PBEsol": "+2", "HSE06": "+2", "DD-PBE0": "+2"}, "its_mean_energy_of_solution_eV": {"from_its_crystal": {"r²SCAN": 0.2, "r²SCAN+rVV10": 0.0, "PBEsol": 0.3}, "from_the_free_atom": {"r²SCAN": -1.51, "r²SCAN+rVV10": -1.81, "PBEsol": -1.42, "HSE06": -1.75, "DD-PBE0": -2.62}}, "mean_charge_levels_over_the_valence_edge_eV": {"r²SCAN": {"+2/0": 3.5}, "r²SCAN+rVV10": {"+2/0": 3.48}, "PBEsol": {"+2/0": 3.07}, "HSE06": {"+2/0": 4.38}, "DD-PBE0": {"+2/0": 6.43}}, "methods_agree_on": {"the_stablest_charge": true, "the_sign_from_its_crystal": false, "the_sign_from_the_free_atom": true}, "by_charge": {"0": {"mean_from_its_crystal_eV": {"r²SCAN": 0.84, "r²SCAN+rVV10": 0.73, "PBEsol": 0.75}, "mean_from_the_free_atom_eV": {"r²SCAN": -0.87, "r²SCAN+rVV10": -1.08, "PBEsol": -0.96, "HSE06": -0.48, "DD-PBE0": -0.31}, "r²SCAN_lowest_sites": {"cell 1": {"from_its_crystal_eV": 0.83, "film's_bonds_changed": {"broken": {"Si–O": 1}}, "neighbours_Å": "O 1.84, O 1.99, O 2.00, O 2.05", "guest's_Bader_charge_e": 1.76, "cell's_moment_μB": 0, "highest_filled_level": {"over_the_film's_valence_edge_eV": 2.31, "share_on_the_guest": 0.01}, "atoms_within_3.6_Å_of_the_guest_xyz": "O 1.14 -1.40 0.39; O -1.94 -0.15 0.45; O -0.81 0.06 -1.83; O 0.35 2.00 0.22; B 1.68 -2.06 -0.60; Si -2.41 -0.72 -1.28; B -0.40 2.82 -0.67; O -1.73 -2.27 -1.12; Si 1.80 2.42 0.91; Si -2.40 -0.63 1.94; O 2.36 -1.35 -1.60; O -1.34 -1.75 2.44; Si -0.21 0.48 -3.30; O 1.93 1.59 2.29; O 1.36 0.85 -3.15; O -1.68 3.10 -0.41; O 2.96 2.00 -0.10"}, "cell 2": {"from_its_crystal_eV": 0.84, "film's_bonds_changed": {"broken": {"Si–O": 1}, "made": {"B–O": 1}}, "neighbours_Å": "O 1.97, O 1.99, O 2.05, O 2.15, O 2.35", "guest's_Bader_charge_e": 1.78, "cell's_moment_μB": 0, "highest_filled_level": {"over_the_film's_valence_edge_eV": 2.61, "share_on_the_guest": 0.01}, "atoms_within_3.6_Å_of_the_guest_xyz": "O 0.25 1.54 1.20; O 0.92 -0.93 -1.51; O 1.02 -1.52 0.93; O -1.99 -0.67 -0.43; O -1.09 1.99 -0.64; B -1.11 2.15 0.85; O -2.05 1.18 1.40; Si 2.11 -1.88 -0.54; Si -2.83 -0.12 0.93; B 1.41 2.08 1.72; B -2.29 -1.12 -1.71; O 3.13 -0.56 -0.25; Si 0.17 -1.68 -2.74; O -1.38 -1.90 -2.33; B -1.97 2.48 -1.56; O -2.64 -1.36 1.93; Si 1.05 -2.73 2.02"}}}, "+1": {"mean_from_its_crystal_eV": {"r²SCAN": 0.69, "r²SCAN+rVV10": 0.51, "PBEsol": 0.83}, "mean_from_the_free_atom_eV": {"r²SCAN": -1.02, "r²SCAN+rVV10": -1.3, "PBEsol": -0.88, "HSE06": -0.95, "DD-PBE0": -1.41}, "r²SCAN_lowest_sites": {"cell 1": {"from_its_crystal_eV": 0.83, "charge_correction_in_that_eV": 0.46, "film's_bonds_changed": "none", "neighbours_Å": "O 2.21, O 2.21, O 2.23", "guest's_Bader_charge_e": 1.07, "cell's_moment_μB": 1.0, "guest's_Hirshfeld_moment_μB": 0.69, "highest_filled_level": {"over_the_film's_valence_edge_eV": 2.84, "share_on_the_guest": 0.7}, "lowest_empty_level": {"over_the_film's_valence_edge_eV": 4.54, "share_on_the_guest": 0.49}, "atoms_within_3.6_Å_of_the_guest_xyz": "O -0.70 0.55 -2.02; O -2.19 0.08 0.34; O 0.78 -1.38 -1.57; Si -0.19 -0.81 -2.76; B -2.63 -0.87 1.25; O 0.21 -2.98 1.10; O -2.17 -2.12 1.08; Si -2.88 1.61 0.26; Si -1.44 1.99 -2.35; Si 2.34 -1.98 -1.53; O -2.01 2.48 1.27; O -2.57 2.16 -1.21"}, "cell 2": {"from_its_crystal_eV": 0.55, "charge_correction_in_that_eV": 0.44, "film's_bonds_changed": "none", "neighbours_Å": "O 2.13, O 2.16, O 2.49, O 2.62", "guest's_Bader_charge_e": 1.12, "cell's_moment_μB": 1.0, "guest's_Hirshfeld_moment_μB": 0.62, "highest_filled_level": {"over_the_film's_valence_edge_eV": 3.25, "share_on_the_guest": 0.61}, "atoms_within_3.6_Å_of_the_guest_xyz": "O -1.79 0.40 1.08; O 0.74 -0.73 1.89; O 0.48 -2.44 0.12; O -2.32 0.47 -1.13; B -2.73 0.76 0.13; Si 1.17 -2.31 1.59; B -1.96 0.36 2.49; B 1.40 0.01 2.89; O 2.72 1.96 0.32; O 1.72 1.29 2.63"}}}, "+2": {"mean_from_its_crystal_eV": {"r²SCAN": 0.2, "r²SCAN+rVV10": 0.0, "PBEsol": 0.3}, "mean_from_the_free_atom_eV": {"r²SCAN": -1.51, "r²SCAN+rVV10": -1.81, "PBEsol": -1.42, "HSE06": -1.75, "DD-PBE0": -2.62}, "r²SCAN_lowest_sites": {"cell 1": {"from_its_crystal_eV": 0.22, "charge_correction_in_that_eV": 1.72, "film's_bonds_changed": "none", "neighbours_Å": "O 2.03, O 2.06, O 2.09, O 2.12, O 2.16, O 2.46", "guest's_Bader_charge_e": 1.78, "cell's_moment_μB": 0, "atoms_within_3.6_Å_of_the_guest_xyz": "O 0.03 0.22 -2.02; O 1.36 1.31 0.82; O -0.96 -1.68 0.79; O 0.98 -1.84 -0.39; O -1.08 1.42 1.21; O -2.20 -0.45 -1.00; B -0.04 -2.57 0.21; Si 0.30 1.89 1.97; Si -1.56 -0.06 -2.47; B -1.86 2.24 0.36; O -1.30 2.49 -0.85; Si -2.54 -1.48 0.24; O 2.45 0.95 -1.42; Si 1.61 0.15 -2.54; Si 2.51 1.99 -0.19; B 1.77 -2.30 -1.49; O 2.03 -1.41 -2.46; O 0.50 1.08 3.33"}, "cell 2": {"from_its_crystal_eV": 0.19, "charge_correction_in_that_eV": 1.77, "film's_bonds_changed": "none", "neighbours_Å": "O 2.02, O 2.08, O 2.12, O 2.17, O 2.19", "guest's_Bader_charge_e": 1.79, "cell's_moment_μB": 0, "atoms_within_3.6_Å_of_the_guest_xyz": "O -1.94 0.52 -0.20; O -0.32 -1.98 0.54; O 1.88 0.82 0.55; O 1.10 -1.24 -1.39; O 0.14 0.49 2.13; Si 0.88 -2.60 -0.46; Si 1.80 0.52 2.19; Si -2.20 1.86 0.81; O -1.41 0.27 -2.69; O -1.06 2.88 0.28; B 2.84 1.29 -0.36; Si -2.69 0.33 -1.72; B -0.84 1.03 2.99; O 3.01 0.56 -1.48; O -1.97 1.47 2.36; Si -0.66 -2.67 2.04; Si 2.51 -0.79 -2.22; O 2.18 -2.74 0.47; O 2.39 -0.94 2.43"}}}}, "run_times": ["the guest's starting places, by geometry alone, 2 runs: 18 s each on 4 vCPUs (Intel Xeon).", "relaxations with a learned potential, and not DFT, 12 runs (111 atoms): 8 to 34 s each on one shared H100.", "relaxations at each charge, in r²SCAN at the searches' cutoff, in our DFT code, 2 runs (111 atoms): 2,145 to 3,194 s each on 8 vCPUs (AMD EPYC 9755).", "single points in r²SCAN, then r²SCAN+rVV10, then PBEsol, with the search for lower states, in our DFT code, 8 runs (110 to 111 atoms): 58 to 373 s each on 8 vCPUs (AMD EPYC, Intel Xeon).", "single points in HSE06, then DD-PBE0, with the search for lower states, in our DFT code, 2 runs (110 atoms): 16 to 19 s each on one H200.", "single points in HSE06, then DD-PBE0, with the search for lower states, in our DFT code, 6 runs (111 atoms): 15 to 22 s each on one H100.", "relaxations of the film with the guest taken out, in r²SCAN at the searches' cutoff, in our DFT code, 2 runs (110 atoms): 322 to 474 s each on 4 vCPUs (AMD EPYC 9755, Intel Xeon).", "the free atom in r²SCAN, in our DFT code (1 atoms): 39 s on 8 vCPUs (AMD EPYC).", "the free atom in r²SCAN+rVV10, in our DFT code (1 atoms): 51 s on 8 vCPUs (AMD EPYC).", "the free atom in PBEsol, in our DFT code (1 atoms): 7 s on 8 vCPUs (AMD EPYC).", "the free atom in HSE06, in our DFT code (1 atoms): 27 s on 8 vCPUs (AMD EPYC).", "the free atom in DD-PBE0, in our DFT code (1 atoms): 28 s on 8 vCPUs (AMD EPYC).", "the guest's own crystal, relaxed in r²SCAN, in our DFT code (2 atoms): 18 s on 8 vCPUs (AMD EPYC).", "the guest's own crystal, relaxed in r²SCAN+rVV10, in our DFT code (2 atoms): 13 s on 8 vCPUs (AMD EPYC).", "the guest's own crystal, relaxed in PBEsol, in our DFT code (2 atoms): 9 s on 8 vCPUs (AMD EPYC)."]}